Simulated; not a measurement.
{"formula": "K4Pa3NpO12", "space_group": "Im-3m", "property": "magnetic ground state among collinear orders", "method": {"name": "r²SCAN", "program": "dft", "known_error": "On compounds of Ce, Yb and the actinides in our tests, it told rightly whether a magnet has a net moment or is an antiferromagnet in 29 of 41, and gave moments to 30 of 43 that have no magnetic order."}, "notes": ["The moments are spins alone, and a site's is that within a sphere whose radius is about 0.4 of its atom's shortest bond.", "A label such as O2 counts that element's sites, in the structure's order.", "The values with spin–orbit coupling rest on a further run, with no atom moved and the spins started along c. All the others leave it out. A small change in an actinide's spin doesn't show that the coupling matters little.", "Few compounds of Pa have been made, so a missing competing phase is likelier than usual.", "A partly filled 5f shell has several states in r²SCAN, and a calculation can end in one that is up to 0.1 eV per atom above the lowest, with another gap and another ranking of the magnetic orders.", "The moments on neptunium are the spins alone, without the orbital moment, which opposes the spin and is usually as large or larger. The real moments on neptunium, and their order, may be quite different, or they may vanish.", "r²SCAN puts the filled 5f levels of neptunium too high and the empty ones too low, so the real gap may be much wider than r²SCAN's, as it was by 1.5 to 2 eV in our tests of three dioxides.", "With spin–orbit coupling a gap in r²SCAN is usually too narrow, so it needn't be nearer the real one than the gap without."], "caution": "Some of these results are doubtful; see the notes after them.", "values": {"magnetic_order": "antiferromagnetic", "kind_of_order_is_decided_in_this_method": true, "net_moment_μB_per_formula_unit": 0.0, "site_moments_μB": {"Np": [1.84, -1.84], "O2": [0.03, -0.03]}, "with_spin_orbit": {"sizes_of_spin_moments_μB": {"Np": 1.71}}, "without_it_on_the_same_k_points": {"sizes_of_spin_moments_μB": {"Np": 1.84}}, "list_of_orders_from_another_structure_or_filling": [{"order": "the ground state's order (spins opposed in 1/3 of the Np–Np pairs at 7.51 Å)", "energy_meV_per_magnetic_atom": -0.1}, {"order": "parallel spins", "energy_meV_per_magnetic_atom": 0}, {"order": "spins opposed in all of the Np–Np pairs at 7.51 Å", "energy_meV_per_magnetic_atom": 0.0}]}, "structure": {"cell": {"a": 8.674}, "sites": [["K", "8c", 0.25, 0.25, 0.25], ["Pa", "6b", 0, 0.5, 0.5], ["Np", "2a", 0, 0, 0], ["O", "12d", 0.25, 0, 0.5], ["O", "12e", 0.248, 0, 0]], "relaxed_in": "r²SCAN", "starting_structure": "a calculated one from the Alexandria database"}, "ground_state": {"method": "r²SCAN", "program": "dft", "energy_above_hull_meV_per_atom": 11}, "notes_on_the_results": {"notes": ["By their coarse meshes of k-points, the list's energies can be several meV off.", "The runs in the list of orders had another structure, spin state or filling of the orbitals than the ground state, so their energies don't measure the coupling of its spins.", "Spins are opposed in half of the Np–Np pairs at 7.51 Å and in 2/3 at 8.67 Å. The spins form alternating (110) layers, 6.1 Å apart. With its spins parallel, the net moment is 2.00 μB per formula unit, which counts the spin outside the spheres too. The spins lie 7.5 Å or more apart and hardly couple, so they would be paramagnetic at all but the lowest temperatures.", "This is the lowest state found from 11 collinear starts. The list's distances and energies, per Np, are from rougher runs with fewer k-points, on one structure close to the final one. With the two compared states relaxed and with the full k-points, this state lies 0.6 meV per Np below parallel spins.", "Parallel spins gain 467 meV per Np on leaving the crystal's symmetry, under which the electrons share a degenerate level's orbitals equally. That comes from filling some of those orbitals rather than others, together with the distortion, and mostly from the filling if the atoms hardly move. The comparison of the orders allows for it.", "Spin–orbit coupling, which the search of orders leaves out, splits an f shell's levels by itself, so the real crystal may gain nothing by distorting.", "A distortion to a lower symmetry strains the crystal by up to 0.2% and shifts atoms by up to 0.02 Å, which is averaged out in the structure that is given.", "The ground state's band edges weren't searched for again with spin–orbit coupling, so its gap with that may be too wide."]}}